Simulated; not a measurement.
{"title": "Selective deposition: MoO₂Cl₂ [dichlorodioxomolybdenum] on a layer of the inhibitor Si(nPr)(OMe)₃ [trimethoxy(propyl)silane] on amorphous Ta₂O₅ with 4.7 OH per nm²", "layer": {"each_molecule_binds_by": "Si(nPr)(OMe)₃ + H* → SiC₅H₁₃O₂* + CH₄O", "molecules_in_the_full_cell": 2, "molecules_per_nm2": 1.6, "note": "The layer is taken as given here, whether or not it would form and last at a process's temperature."}, "notation": "A star marks what is bound to the surface, and an inhibitor's group is written as its formula in square brackets.", "series": [{"series": "Selective deposition: MoO₂Cl₂ [dichlorodioxomolybdenum] on a layer of Si(nPr)(OMe)₃ [trimethoxy(propyl)silane] on each surface", "what_changes": "the surface"}, {"series": "Selective deposition: each precursor on a layer of Si(nPr)(OMe)₃ [trimethoxy(propyl)silane] on amorphous Ta₂O₅ with 4.7 OH per nm²", "what_changes": "the precursor"}, {"series": "Selective deposition: MoO₂Cl₂ [dichlorodioxomolybdenum] on a layer of each inhibitor on amorphous Ta₂O₅ with 4.7 OH per nm²", "what_changes": "the inhibitor"}], "method": {"slab": "The slab was cut from a glass that the learned potential PET-MAD-S 1.6 quenched from the melt, and that r²SCAN+rVV10 relaxed to zero stress. Its lower part is held, and carries three split water molecules. That potential placed the water, and annealed the slab, and r²SCAN+rVV10 then chose among several forms. Learned potentials proposed the layer's packing. For this record DFT relaxed all but the 49 held atoms of the slab's 142 (Ta₂₄Si₂C₁₀H₃₆O₇₀), in a periodic cell of 11.13 by 11.42 Å at 92° (1.27 nm²) that is 30 Å high. Those atoms and that height are the full layer's.", "dft": "Plane-wave PAW DFT, with a cutoff of 540 eV (around which the plane waves fade out), the Γ point alone, Gaussian smearing of 0.01 eV and a dipole correction. Each gas is one molecule in a box, at the same cutoff. Structures were converged on r²SCAN+rVV10's own forces, to 0.05 eV/Å, or at worst 0.1, unless a doubt says otherwise, by our optimiser, in which a learned potential only chooses the next point. Each energy is then a single point with a search for lower electronic states, magnetic ones included. The values in HSE06-D3(BJ), optB88-vdW, rev-vdW-DF2 and ωB97M-V are such single points on r²SCAN+rVV10's structures, and not those methods' own minima or saddles.", "search": "The structures were proposed by the potential PET-MAD (PET-MAD-S 1.6, learned from r²SCAN without spin), with D3(BJ) added. For binding, the whole precursor was dropped on the layer from up to 32 starts, and the lowest were briefly annealed with the layer. A reaction's own start counts as bound too, unless the potential's way in to it has a hump that would hinder it. A lower start behind such a hump is noted, or listed as a reaction if it binds by over 1.8 eV. Each search's energies count from the lowest, in DFT, of a few forms of the layer alone, among them any lower one that it had itself made. These reactions were searched, unless a note says otherwise: the sort that is fastest on the clean face and up to two others, at the roomiest places that the layer leaves, and the likeliest of a few sorts of attack on the inhibitor. For each, the precursor was lowered into the layer from up to 32 starts, held with its bonds half made, and annealed. The lowest structures were climbed to saddles, or scanned along those bonds. Where the top was low, the precursor was also drawn back out by stages, to look for a higher point on its way in. DFT then converged the best path's top and its products, but didn't follow the path between them. A saddle has a negative curvature in DFT along the reacting bonds, and may have soft unstable motions besides. Where none was reached, the top is a structure that springs held, without the springs' energy, which can lie above or below the true saddle. Where the way in has a top too, the values are for the one whose free energy at 500 K is estimated to be higher, and each rate takes whichever is higher by its own method and temperature. A second learned potential also annealed some of the best structures, and its structure is used where DFT found that clearly lower. A lower pose or path, or another reaction altogether, may exist.", "warnings": "The optimiser's points go through the program's interface for dynamics, which can warn of a trajectory's energy whenever the search jumps to an unrelated structure. A real change of electronic state at a given structure shows against its single point, and is then listed as a doubt.", "states": "All of these are r²SCAN+rVV10's, unless a key names another method. An atom's number is its place in the cell, and a bonded neighbour is any atom within about 1.3 times the sum of the covalent radii, which at a saddle can be a mere contact. Energies count from the surface before the step, with any arriving gas far away. A slab's gap and edges are those of the whole thin slab at its k-points, surface states and underside included, so they aren't the material's own. The dipole is the whole cell's, and is positive where its positive end is on top. The room above a site is the mean distance to the inhibitors' nearest heavy atom from points 1.5, 3 and 4.5 Å above it, each counted up to 6 Å. Positions are those of the precursor and the atoms that hold it, with the vacuum along +z.", "rates": "Rates are by transition-state theory, from each named method's energies on r²SCAN+rVV10's structures, with a value for each temperature. The spread is the range of the methods' logarithms. rev-vdW-DF2 and optB88-vdW are close kin, so their agreement shows little. Gases are ideal, with their translation, rigid rotation, symmetry number and spin. Calculated vibrations are r²SCAN+rVV10's harmonic ones, of the whole molecule and of the surface's light atoms that it engages. A small imaginary one counts as real, and any under 50 cm⁻¹ is raised to that. Vibrations from the clean face are r²SCAN+rVV10's harmonic ones for the same sort of state without the inhibitor, so they leave out any entropy that crowding takes. Estimated vibrations come from a rule of ours, which turns a gas's rigid motions into soft vibrations and is fitted to calculated ones, so their prefactors are only typical ones. On 919 calculated states, most of them outside that fit, it misses the free energy's thermal part by 12% on average (about 13-fold in a rate at 280 °C), and by far more with bulky ligands, so it's shifted to match a like calculated state where there is one. Every site is taken to cover 0.2 nm², to match the calculated one, to ignore its neighbours and to trap each molecule that strikes it while it's empty. Desorption follows from that by detailed balance. “At once” marks a constant over kT/h, about 10¹³ s⁻¹, where this theory fails and no spread is given. A reaction's rate is how fast an unreacted site is converted for good, if that were its only reaction. A product can fall back until its by-product leaves, or until a further step uses it up, which is assumed to take a second. Only the time that a site spends unreacted is counted, so a rate can exceed that step's. The rate includes the wait for a molecule, so it can't exceed the collisions, and methods that all reach that limit may still differ on the barrier. Tunnelling, other conformers and a weakly bound molecule's free gliding are left out, so the spread isn't the whole error. These are single steps on an ideal face, and not rates of growth."}, "known_errors": ["This method's transition states missed our check against measurements: r²SCAN+rVV10 put 18 of 19, mostly of small molecules on silicon and metals, lower against the gas than experiments do, and was off by 0.38 eV on average (76% of their mean size, or 3.7 decades in a rate at 250 °C), and rev-vdW-DF2 by 0.30 eV (59%). A second check judged r²SCAN+rVV10's mean errors by pass marks that we fixed beforehand. Its measurements are mostly of small molecules, and its desorptions mostly of weakly bound ones, near 200 K. The 55 free-energy barriers to desorption from metals were 22% off, mostly too high, which passes, but is no better than guessing one value for all (rev-vdW-DF2 was 30% off, mostly too low, and misses). Without Au and Ag r²SCAN+rVV10's error is 32%, which would miss. The 31 on bare oxides and graphite were 18% off, which passes (rev-vdW-DF2 was 29% off, and misses). The 20 prefactors of desorption were 1.5 decades off, mostly too high, which only just passes, but is no better than guessing one value for all. The 16 free-energy barriers to a first reaction on metals were 26% off, mostly too low, which misses (rev-vdW-DF2 was 26% off, mostly too low, and misses). The 14 free-energy barriers to a layer's decomposition on metals were 51% off, mostly too high, which misses, and is no better than guessing one value for all (rev-vdW-DF2 was 50% off, and misses). The worst was four times too high, in a perfect layer that left its fragments no free site, and 3 more layers gave no value. The 10 chances that a precursor reacts at a collision were 4.2 decades off, too high in 8, which misses, and is no better than guessing one value for all (rev-vdW-DF2 was 4.0 decades off, too high in 8, and misses). About half of those references are our estimates from the dose that saturates a face, whereas the calculation is for its best site. The 12 chances that H₂ or CH₄ reacts at a collision with a metal were 1.6 decades off, too high in 12, which passes (rev-vdW-DF2 was 1.0 decades off, too high in 10, and passes). The 43 full layers' densities were 27% off, which misses. On metals the outcome was right for 42 of 43 molecules that react on heating, and 18 of 27 that leave whole, which misses. Another 5 of its slowest cases hadn't ended. No rate was checked for a precursor of Mo, Ru or Hf, on a native oxide, or for any precursor on a layer.", "The layer is one packing in a small periodic cell, on an ideal slab, and a missing molecule repeats in every cell. A real layer has a range of gaps, and boundaries and dirt, and can spread aside to make room. A co-reactant can also change it, as by hydrolysing a silane's remaining ligands. So these numbers don't say whether a real film grows. No barrier in a layer has been checked against a measurement.", "Forty cases on layers were searched again, from another seed and with twice the effort. In r²SCAN+rVV10, 76 bound states moved by 0.06 eV on average (5% of the binding), and three were lower by 0.2 to 0.9 eV. 126 reactions' tops moved by 0.15 eV (13% of their mean distance from the gas's level): 12 were lower by 0.2 to 1.3 eV, and 14 higher by 0.2 to 1.0. So the fastest rate at 250 °C moved over a hundredfold on 17 of 75 faces. Both searches share their potentials and their rules for sites, and can miss the same path.", "Outside the rates, energies are electronic ones, extrapolated to no smearing, with no zero-point, thermal or entropy terms and no spin–orbit coupling. They hold for this slab and coverage, and the slab's size wasn't varied for this case.", "These are calculated steps on ideal slabs, and no forecast of whether or where a film grows, even where the methods agree. A rule that we built on such steps called 22 of 50 published cases of selective deposition rightly (44%), where always saying “no selectivity” gets 25.", "The Ta₂O₅ slab isn't in its lowest form. The values here count from the slab as it was prepared, unless they say otherwise."], "doubts": ["This is one patch of 1.3 nm² of one glass, whose sites differ from each other and from other patches'."], "on_the_full_layer": {"the_layer_alone": {"room_above_the_roomiest_site_Å": 4.1, "gap_eV": {"r²SCAN+rVV10": 3.7, "HSE06-D3(BJ)": 4.77}, "band_edges_from_the_vacuum_eV": {"r²SCAN+rVV10": {"highest_filled": -6.67, "lowest_empty": -2.96}, "HSE06-D3(BJ)": {"highest_filled": -7.42, "lowest_empty": -2.64}}, "dipole_e_Å": 0.31}, "binding": {"value": {"quantity": "adsorption energy of the whole precursor, which is negative where it binds", "eV": {"r²SCAN+rVV10": -0.98, "HSE06-D3(BJ)": -1.09, "optB88-vdW": -0.98, "rev-vdW-DF2": -0.81, "ωB97M-V": -0.94}, "agreement": "The slab's 5 methods with dispersion agree on the sign, and span 0.28 eV, or 29% of r²SCAN+rVV10's value."}, "held_by": "bonding of its Mo to the face's O and hydrogen bonding of its O to the face's H", "shortest_distances_Å": {"its O to the face's H": 1.8, "its Mo to the face's O": 2.22}, "height_of_its_Mo_above_the_undisturbed_layer's_highest_heavy_atom_Å": -2.2, "bader_charge_of_the_bound_molecule_e": -0.12}, "reactions": [{"sort": "exchange of its Cl with the face's O–H", "equation": "O–H* + MoO₂Cl₂ → O–MoO₂Cl* + HCl"}, {"sort": "addition of the face's O–H to its oxo ligand", "equation": "O–H* + MoO₂Cl₂ → O–MoOCl₂(OH)*"}, {"sort": "an attack across the Si–O bond that anchors the inhibitor", "equation": "O–[C₅H₁₃O₂Si]* + MoO₂Cl₂ → O–MoOCl₂(O[C₅H₁₃O₂Si])*"}], "rates": {"celsius": [250, 400, 550], "gas_pressure_Pa": 10, "log10_collisions_with_a_site_per_second": [4.2, 4.2, 4.1], "the_whole_molecule": {"vibrations": "estimated", "entropy_of_adsorption_J_per_mol_K_at_400_C_and_1_bar": -189, "desorption": {"log10_prefactor_per_second_at_400_C": 17.8, "arrhenius_activation_energy_eV_at_400_C": {"r²SCAN+rVV10": 0.94, "rev-vdW-DF2": 0.76, "optB88-vdW": 0.94, "HSE06-D3(BJ)": 1.04, "ωB97M-V": 0.9}, "log10_rate_constant_per_second": {"r²SCAN+rVV10": [8.8, 10.8, 12.1], "rev-vdW-DF2": [10.5, 12.1, 13.2], "optB88-vdW": [8.8, 10.8, 12.1], "HSE06-D3(BJ)": [7.8, 10.0, 11.4], "ωB97M-V": [9.2, 11.1, 12.3], "spread": [2.7, 2.1, 1.8]}}, "log10_share_of_sites_taken_if_it_did_not_react": {"r²SCAN+rVV10": [-4.5, -6.6, -8.0], "rev-vdW-DF2": [-6.3, -8.0, -9.0], "optB88-vdW": [-4.6, -6.7, -8.0], "HSE06-D3(BJ)": [-3.5, -5.9, -7.3], "ωB97M-V": [-5.0, -7.0, -8.2], "spread": [2.8, 2.1, 1.7]}}, "reactions": [{"equation": "O–H* + MoO₂Cl₂ → O–MoO₂Cl* + HCl"}, {"equation": "O–H* + MoO₂Cl₂ → O–MoOCl₂(OH)*"}, {"equation": "O–[C₅H₁₃O₂Si]* + MoO₂Cl₂ → O–MoOCl₂(O[C₅H₁₃O₂Si])*, where the inhibitor's group is in square brackets", "note": "By r²SCAN+rVV10 at 250 °C its product mostly falls back, so its rate rests on the assumed further step, and would be higher if that is quicker.", "vibrations": "estimated", "over_its_transition_state_from_the_bound_molecule": {"log10_prefactor_per_second_at_400_C": 13.2, "log10_rate_constant_per_second": {"r²SCAN+rVV10": [-1.1, 2.1, 4.1], "rev-vdW-DF2": [-0.5, 2.5, 4.5], "optB88-vdW": [-0.5, 2.6, 4.5], "HSE06-D3(BJ)": [-1.6, 1.7, 3.8], "ωB97M-V": [-2.4, 1.1, 3.3], "spread": [1.9, 1.5, 1.2]}}, "log10_rate_per_site_per_second_if_it_were_the_only_reaction": {"r²SCAN+rVV10": [-7.6, -9.0, -9.8], "rev-vdW-DF2": [-8.7, -9.9, -10.6], "optB88-vdW": [-6.8, -8.4, -9.4], "HSE06-D3(BJ)": [-6.2, -7.8, -8.9], "ωB97M-V": [-8.6, -9.8, -10.5], "spread": [2.5, 2.1, 1.7]}}]}}, "on_the_layer_with_one_molecule_missing": {"the_layer_alone": {"room_above_the_roomiest_site_Å": 5.6, "gap_eV": {"r²SCAN+rVV10": 3.75, "HSE06-D3(BJ)": 4.83}, "band_edges_from_the_vacuum_eV": {"r²SCAN+rVV10": {"highest_filled": -6.91, "lowest_empty": -3.16}, "HSE06-D3(BJ)": {"highest_filled": -7.67, "lowest_empty": -2.84}}, "dipole_e_Å": 0.16}, "binding": {"value": {"quantity": "adsorption energy of the whole precursor, which is negative where it binds", "eV": {"r²SCAN+rVV10": -1.18, "HSE06-D3(BJ)": -1.31, "optB88-vdW": -1.18, "rev-vdW-DF2": -0.98, "ωB97M-V": -1.2}, "agreement": "The slab's 5 methods with dispersion agree on the sign, and span 0.33 eV, or 28% of r²SCAN+rVV10's value."}, "held_by": "bonding of its Mo to the face's O, hydrogen bonding of its O to the face's H and hydrogen bonding of its Cl to the face's H", "shortest_distances_Å": {"its Cl to the face's H": 2.34, "its O to the face's H": 1.75, "its Mo to the face's O": 2.14}, "height_of_its_Mo_above_the_undisturbed_layer's_highest_heavy_atom_Å": 0.5, "bader_charge_of_the_bound_molecule_e": -0.11}, "reactions": [{"sort": "exchange of its Cl with the face's O–H", "equation": "O–H* + MoO₂Cl₂ → O–MoO₂Cl* + HCl"}, {"sort": "addition of the face's O–H to its oxo ligand", "equation": "O–H* + MoO₂Cl₂ → O–MoOCl₂(OH)*", "outcome": "Its products didn't keep their bonds as DFT relaxed them."}, {"sort": "an attack across the Si–O bond that anchors the inhibitor", "equation": "O–[C₅H₁₃O₂Si]* + MoO₂Cl₂ → O–MoO₂Cl* + [C₅H₁₃O₂Si]Cl"}], "rates": {"celsius": [250, 400, 550], "gas_pressure_Pa": 10, "log10_collisions_with_a_site_per_second": [4.2, 4.2, 4.1], "the_whole_molecule": {"vibrations": "estimated", "entropy_of_adsorption_J_per_mol_K_at_400_C_and_1_bar": -189, "desorption": {"log10_prefactor_per_second_at_400_C": 17.8, "arrhenius_activation_energy_eV_at_400_C": {"r²SCAN+rVV10": 1.15, "rev-vdW-DF2": 0.96, "optB88-vdW": 1.15, "HSE06-D3(BJ)": 1.29, "ωB97M-V": 1.18}, "log10_rate_constant_per_second": {"r²SCAN+rVV10": [6.7, 9.2, 10.7], "rev-vdW-DF2": [8.6, 10.6, 11.9], "optB88-vdW": [6.7, 9.2, 10.7], "HSE06-D3(BJ)": [5.4, 8.1, 9.9], "ωB97M-V": [6.4, 8.9, 10.5], "spread": [3.2, 2.5, 2.0]}}, "log10_share_of_sites_taken_if_it_did_not_react": {"r²SCAN+rVV10": [-2.5, -5.0, -6.6], "rev-vdW-DF2": [-4.3, -6.5, -7.8], "optB88-vdW": [-2.4, -5.0, -6.6], "HSE06-D3(BJ)": [-1.2, -4.0, -5.8], "ωB97M-V": [-2.2, -4.8, -6.4], "spread": [3.1, 2.5, 2.0]}}, "reactions": [{"equation": "O–H* + MoO₂Cl₂ → O–MoO₂Cl* + HCl"}, {"equation": "O–[C₅H₁₃O₂Si]* + MoO₂Cl₂ → O–MoO₂Cl* + [C₅H₁₃O₂Si]Cl, where the inhibitor's group is in square brackets", "vibrations": "estimated", "over_its_transition_state_from_the_bound_molecule": {"log10_prefactor_per_second_at_400_C": 13.2, "log10_rate_constant_per_second": {"r²SCAN+rVV10": [-5.9, -1.6, 1.1], "rev-vdW-DF2": [-6.2, -1.9, 0.9], "optB88-vdW": [-6.6, -2.2, 0.6], "HSE06-D3(BJ)": [-7.3, -2.7, 0.2], "ωB97M-V": [-5.8, -1.6, 1.1], "spread": [1.5, 1.1, 0.9]}}, "log10_rate_per_site_per_second_if_it_were_the_only_reaction": {"r²SCAN+rVV10": [-8.3, -6.6, -5.5], "rev-vdW-DF2": [-10.6, -8.4, -7.0], "optB88-vdW": [-9.1, -7.2, -6.0], "HSE06-D3(BJ)": [-8.4, -6.7, -5.6], "ωB97M-V": [-8.0, -6.4, -5.3], "spread": [2.6, 2.0, 1.7]}}]}}, "run_times": ["annealing of the layer with the learned potential PET-MAD and D3(BJ), 2 runs (122 to 142 atoms): 281 to 443 s each on 16 vCPUs (AMD EPYC, Intel Xeon).", "search for the precursor's poses on the layer with the learned potential PET-MAD and D3(BJ), 2 runs (127 to 147 atoms): 591 to 694 s each on 16 vCPUs (AMD EPYC).", "search for the precursor's reaction in the layer with the learned potential PET-MAD and D3(BJ), 6 runs (127 to 147 atoms): 1,768 to 2,599 s each on 16 vCPUs (AMD EPYC, Intel Xeon).", "r²SCAN+rVV10 relaxation of a molecule in the DFT code, with the learned potential PET-MAD choosing the steps, 3 runs (2 to 22 atoms): 15 to 84 s each on 8 vCPUs (AMD EPYC).", "r²SCAN+rVV10 single point of a molecule in the DFT code, with a search for lower electronic states, 3 runs (2 to 22 atoms): 16 to 48 s each on 8 vCPUs (AMD EPYC).", "r²SCAN+rVV10 relaxation, with the learned potential PET-MAD choosing the steps, 26 runs (105 to 147 atoms): 25 to 321 s each on 16 vCPUs (AMD EPYC, Intel Xeon).", "anneals by molecular dynamics, and relaxations with a learned potential, and not DFT, 11 runs (127 to 147 atoms): 58 to 221 s each on one shared H100.", "r²SCAN+rVV10 single point, with a search for lower electronic states, 20 runs (105 to 147 atoms): 98 to 445 s each on 16 vCPUs (AMD EPYC, Intel Xeon).", "r²SCAN+rVV10 search for a saddle in the DFT code, with the learned potential PET-MAD choosing the steps, 8 runs (127 to 147 atoms): 81 to 482 s each on 16 vCPUs (AMD EPYC, Intel Xeon).", "rev-vdW-DF2 single point, with a search for lower electronic states, 4 runs (122 to 142 atoms): 62 to 148 s each on 16 vCPUs (AMD EPYC, Intel Xeon).", "optB88-vdW single point, with a search for lower electronic states, 4 runs (122 to 142 atoms): 55 to 132 s each on 16 vCPUs (AMD EPYC, Intel Xeon).", "HSE06-D3(BJ) single point, with a search for lower electronic states, 4 runs (122 to 142 atoms): 467 to 1,204 s each on 16 vCPUs (AMD EPYC, Intel Xeon).", "ωB97M-V single point, with a search for lower electronic states, 4 runs (122 to 142 atoms): 1,533 to 3,203 s each on 16 vCPUs (AMD EPYC, Intel Xeon).", "rev-vdW-DF2 single point of a molecule in the DFT code, with a search for lower electronic states, 3 runs (2 to 22 atoms): 15 to 59 s each on 8 vCPUs (AMD EPYC).", "optB88-vdW single point of a molecule in the DFT code, with a search for lower electronic states, 3 runs (2 to 22 atoms): 11 to 56 s each on 8 vCPUs (AMD EPYC).", "HSE06-D3(BJ) single point of a molecule in the DFT code, with a search for lower electronic states, 2 runs (2 to 5 atoms): 14 to 23 s each on 8 vCPUs (AMD EPYC).", "ωB97M-V single point of a molecule in the DFT code, with a search for lower electronic states, 2 runs (2 to 5 atoms): 35 to 38 s each on 8 vCPUs (AMD EPYC).", "rev-vdW-DF2 single points on 8 structures in the DFT code, with a search for lower electronic states, 2 runs (127 to 147 atoms): 992 to 1,842 s each on 16 vCPUs (Intel Xeon).", "optB88-vdW single points on 8 structures in the DFT code, with a search for lower electronic states, 2 runs (127 to 147 atoms): 1,745 to 1,751 s each on 16 vCPUs (Intel Xeon).", "HSE06-D3(BJ) single points on 8 structures in the DFT code, with a search for lower electronic states, 2 runs (127 to 147 atoms): 8,476 to 9,370 s each on 16 vCPUs (Intel Xeon).", "ωB97M-V single points on 8 structures in the DFT code, with a search for lower electronic states, 2 runs (127 to 147 atoms): 36,331 to 39,701 s each on 16 vCPUs (Intel Xeon).", "r²SCAN+rVV10 force constants by finite differences in the DFT code, 4 runs (122 to 147 atoms): 152 to 1,739 s each on 16 vCPUs (AMD EPYC, Intel Xeon).", "r²SCAN+rVV10 force constants by finite differences in the DFT code (5 atoms): 143 s on 8 vCPUs (AMD EPYC).", "HSE06-D3(BJ) single point of a molecule in the DFT code, with a search for lower electronic states (22 atoms): 123 s on 16 vCPUs (Intel Xeon).", "ωB97M-V single point of a molecule in the DFT code, with a search for lower electronic states (22 atoms): 214 s on 16 vCPUs (Intel Xeon)."]}